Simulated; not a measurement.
{"formula": "CuInSiTe4", "space_group": "I-4", "property": "Seebeck coefficient against doping and temperature", "of": {"carriers": "holes"}, "method": {"name": "Boltzmann equation at a constant relaxation time, on r²SCAN's bands with spin–orbit coupling and without rVV10", "program": "The DFT code and BoltzTraP2 26.3.1", "known_error": "In our only tests with gaps over 1 eV in r²SCAN, on three oxides and TiCoSb, whose gaps reach 2.2 eV, it fell short of all 14 measured coefficients, typically by a third."}, "notes": ["BoltzTraP2 interpolated the bands from 273 k-points that symmetry leaves distinct, and misses further points near the edges by about 1 meV.", "Each mass is that of one parabolic band with as many holes and the same conductivity or Seebeck coefficient. Those are of the holes alone, and count the undoped crystal's own among them.", "The values without an axis are for grains of all orientations side by side.", "While one sign of carrier conducts, the coefficient depends on how the relaxation time changes with energy, and not on its length. The second set of values has scattering in proportion to the density of states, which in doped crystals missed measurements by more, nearly always falling short, and sometimes had the wrong sign.", "Doping only moves the Fermi level in the static crystal's bands, which is crude at 10²¹ per cm³. Phonon drag and polarons are left out, and whether the crystal can be so doped or so heated isn't calculated.", "The remaining notes are on the crystal's structure and ground state.", "r²SCAN+rVV10 puts Cu's and Ag's filled d levels too high, so such a compound's gap is typically 0.6 to 1.1 eV too narrow, and can close.", "With spin–orbit coupling a gap in r²SCAN+rVV10 is usually too narrow, so it needn't be nearer the real one than the gap without."], "caution": "Some of these results are doubtful; see the notes after them.", "structure": {"cell": {"a": 6.192, "c": 11.266}, "sites": [["Cu", "2a", 0, 0, 0], ["In", "2b", 0, 0, 0.5], ["Si", "2c", 0, 0.5, 0.25], ["Te", "8g", 0.2335, 0.2324, 0.1383]], "relaxed_in": "r²SCAN+rVV10", "starting_structure": "a calculated one, made by putting other elements into a structure from the Materials Project or the Crystallography Open Database and relaxing it with the learned potential PET-OMat"}, "values": {"net_doping_per_cm3": [1e+18, 1e+19, 1e+20, 1e+21], "seebeck_coefficient_microvolt_per_K": {"300 K": [360, 190, 111, 60], "600 K": [552, 362, 215, 107], "900 K": [614, 469, 289, 140]}, "seebeck_coefficient_with_scattering_by_density_of_states_microvolt_per_K": {"300 K": [262, 87, 8, 13], "600 K": [396, 205, 59, 21], "900 K": [478, 298, 125, 35]}, "seebeck_coefficient_by_axis_microvolt_per_K": {"a": {"300 K": [353, 182, 107, 58], "600 K": [542, 353, 209, 102], "900 K": [599, 460, 281, 132]}, "c": {"300 K": [386, 215, 120, 63], "600 K": [577, 385, 228, 118], "900 K": [650, 489, 305, 154]}}, "conductivity_over_relaxation_time_1e18_per_ohm_m_s": {"300 K": [0.065, 0.56, 3.5, 28], "600 K": [0.04, 0.38, 3.3, 26], "900 K": [0.032, 0.3, 2.8, 22]}, "conductivity_over_relaxation_time_by_axis_1e18_per_ohm_m_s": {"a": {"300 K": [0.076, 0.64, 3.7, 29], "600 K": [0.043, 0.42, 3.4, 26], "900 K": [0.033, 0.31, 2.9, 22]}, "c": {"300 K": [0.043, 0.4, 3.1, 27], "600 K": [0.033, 0.32, 2.9, 25], "900 K": [0.028, 0.27, 2.6, 23]}}, "undoped_seebeck_coefficient_microvolt_per_K": {"600 K": -97, "900 K": -123}, "undoped_seebeck_coefficient_with_scattering_by_density_of_states_microvolt_per_K": {"600 K": 538, "900 K": 231}, "undoped_seebeck_coefficient_by_axis_microvolt_per_K": {"a": {"600 K": -132, "900 K": -182}, "c": {"600 K": 4, "900 K": 51}}, "undoped_conductivity_over_relaxation_time_1e18_per_ohm_m_s": {"600 K": 0.00016, "900 K": 0.011}, "undoped_conductivity_over_relaxation_time_by_axis_1e18_per_ohm_m_s": {"a": {"600 K": 0.00018, "900 K": 0.012}, "c": {"600 K": 0.00012, "900 K": 0.0081}}, "undoped_carriers_of_each_sign_per_cm3": {"600 K": 1900000000000000.0, "900 K": 1.6e+17}, "fermi_level_below_the_valence_band_top_eV": {"300 K": [-0.04, 0.03, 0.13, 0.31], "600 K": [-0.17, -0.05, 0.09, 0.29], "900 K": [-0.35, -0.17, 0.02, 0.25]}, "conductivity_mass_in_electron_masses": {"300 K": [0.43, 0.5, 0.8, 1.0], "600 K": [0.71, 0.73, 0.86, 1.1], "900 K": [0.94, 0.95, 1.0, 1.3]}, "seebeck_mass_in_electron_masses": {"300 K": [0.35, 0.41, 0.88, 2.0], "600 K": [0.79, 0.83, 1.2, 2.0], "900 K": [1.3, 1.3, 1.4, 1.8]}, "highest_power_factor_over_relaxation_time_1e10_W_per_m_K2_s": {"300 K": 10, "600 K": 29, "900 K": 43}, "doping_at_that_power_factor_per_cm3": {"300 K": 1e+21, "600 K": 9e+20, "900 K": 9e+20}, "seebeck_coefficient_at_that_power_factor_microvolt_per_K": {"300 K": 60, "600 K": 111, "900 K": 147}, "with_a_coefficient_of_at_least_100_microvolt_per_K": {"highest_power_factor_over_relaxation_time_1e10_W_per_m_K2_s": {"300 K": 6.0}, "doping_at_that_power_factor_per_cm3": {"300 K": 2e+20}, "seebeck_coefficient_at_that_power_factor_microvolt_per_K": {"300 K": 100}}, "gap_of_these_bands_eV": 1.06}, "ground_state": {"method": "r²SCAN+rVV10", "program": "dft", "energy_above_hull_meV_per_atom": 18, "magnetic_order": "none"}, "notes_on_the_results": {"notes": ["The undoped crystal's own electrons and holes change the coefficient by 10 μV/K or more up to 10¹⁸ per cm³ at 900 K, and the second set's often at heavier doping and lower temperature too. Those values hang on the gap, and on giving electrons and holes the same relaxation time. r²SCAN usually makes a gap too narrow. HSE06 gives these bands a gap of 1.51 eV.", "The bands have a gap of 1.06 eV, against a gap of 1.26 eV without spin–orbit coupling.", "Within 0.3 eV of their top, the valence bands have maxima at Γ (one valley) and at Γ (one valley, 0.16 eV lower).", "The undoped values hang on the gap, and the coefficient above all on the assumption that electrons and holes have the same relaxation time. At 600 and 900 K the two sets disagree even in its sign, so the bands alone don't settle it. At 600 K they hold only for a perfect crystal, since a real one's defects can outnumber so few carriers. At 600 K the coefficient can be tens of μV/K off, since the sums count no state over 18 kT from the Fermi level. At 300 K the gap is too wide for the sums to give them.", "The highest power factor is sought among the dopings of 10¹⁷ to 10²¹ per cm³ that give the coefficient the carriers' own sign, and leave the Fermi level within 0.5 eV of the gap. At 300 K it is still rising at one of those limits. At 300 K its coefficient is under 100 μV/K in size, so the carriers' own conduction of heat would leave a poor thermoelectric."]}, "run_times": {"this_property": ["r²SCAN single point, 2 runs (7 atoms): 12 s (4×4×4 k-mesh) and 17 s (200 k-points) on 4 vCPUs (AMD EPYC).", "r²SCAN single point with band energies, 3 runs (7 atoms, 4×4×4 k-mesh): from 11 s (bands at 6 k-points) to 23 s (bands at 62 k-points) on 4 vCPUs (AMD EPYC), summing to 47 s.", "r²SCAN+SOC single point with band energies, 3 runs (7 atoms, 4×4×4 k-mesh): from 18 s (bands at 34 k-points) to 45 s (bands at 150 k-points) on 16 vCPUs, summing to 93 s.", "r²SCAN+SOC single point with band energies (7 atoms, 4×4×4 k-mesh, bands at 5 k-points): 34 s on 4 vCPUs (Intel Xeon).", "BoltzTraP2, band interpolation and Boltzmann transport (7 atoms, 16 bands, 273 irreducible k-points): 13 s on 4 vCPUs (Intel Xeon).", "BoltzTraP2, band interpolation and search for valleys (7 atoms, 16 bands, 273 irreducible k-points): 10 s on 4 vCPUs (Intel Xeon).", "Together these used 34 vCPU-minutes."]}}